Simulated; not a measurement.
{"formula": "BaMg5", "space_group": "F-43m", "property": "optical response and colour of a metal", "method": {"name": "r²SCAN", "program": "dft", "known_error": "In our tests on 21 metals, its reflectance near 633 nm missed the measured one by 4 percentage points in the median, but by 19 to 28 in copper, TiN and AuAl₂, and in an earlier test by 38 in VN."}, "notes": ["The spectrum is that of independent particles, without local fields or spin–orbit coupling. The free electrons' damping isn't calculated, but taken as 0.1 eV. The transitions between bands are smeared by 0.1 eV, and their lifetimes, which would smooth peaks and dips, are left out.", "A reflectance is a flat surface's at normal incidence, and the colour is that of its mirror reflection in daylight. They and ε are means over polarisations. The film is free-standing and has that mean ε, and the sunlight is AM1.5G. The sphere is far smaller than the wavelength, and a value for a range is a mean over photon energy. The dip is the lowest clear local minimum from 390 to 750 nm, and its place is only rough.", "The lowest plasmon is taken as the first energy at which ε₁ rises through zero with an ε₂ under 2, or under 5 if that zero is sharp. The strongest peak of energy loss can lie far higher. Over 8 eV ε₁ often grazes zero, so the plasmon can be many eV wide, and another zero could have counted. Its energy hasn't been tested against measurement."], "values": {"unscreened_plasma_energy_of_free_electrons_eV": 4.64, "lowest_plasmon_eV": 9.59, "interband_onset_eV": null, "reflectance_percent": {"450 nm": 77, "550 nm": 78, "633 nm": 81, "650 nm": 80}, "permittivity_at_633_nm": {"ε1": -21, "ε2": 14}, "dip_in_reflectance": {"wavelength_nm": 410, "reflectance_percent": 75}, "interband_ε2": {"0.5 eV": 103, "0.75 eV": 43, "1 eV": 58, "1.25 eV": 39, "1.5 eV": 28, "2 eV": 12, "3 eV": 5.1, "5 eV": 1.5}, "plasmonic_quality_−ε1/ε2_at_633_nm": 1.6, "colour_CIELAB": {"L*": 91, "a*": 1, "b*": 2, "C*": 2}, "sunlight_absorbed_by_an_opaque_piece_percent": 22, "daylight_through_a_10_nm_film_percent": 29, "absorption_of_a_small_sphere_in_water_um2_per_um3": {"400 to 700 nm": 15, "700 to 1350 nm": 2.9}, "mean_interband_ε2_from_800_to_2500_nm": 49}, "structure": {"cell": {"a": 8.824}, "sites": [["Ba", "4a", 0, 0, 0], ["Mg", "4c", 0.25, 0.25, 0.25], ["Mg", "16e", 0.6243, 0.6243, 0.6243]], "relaxed_in": "r²SCAN", "starting_structure": "a calculated one from the Alexandria database"}, "ground_state": {"method": "r²SCAN", "program": "dft", "energy_above_hull_meV_per_atom": 88, "magnetic_order": "none"}, "notes_on_the_results": {"notes": ["With the transitions between bands, the lowest plasmon lies at 9.59 eV, where the mean ε₁ rises through zero and ε₂, with the free electrons' part, is 0.16.", "The mean ε₂ of the transitions between bands is already over 1 at 0.3 eV, the lowest energy that is looked at, so no onset is given. A clear window, in which it stays under 1 just above the plasmon, is looked for only where the plasmon lies under 5 eV.", "Between 0.5 and 5 eV, a small sphere of it in water absorbs with its most prominent peak at 4.63 eV, where its cross-section for each volume is 387 μm² per μm³ and ε is −3.3 + 1.2i. The sphere's plasmon needs ε₁ near −3.5 and a small ε₂.", "The remaining notes are on the crystal's structure and ground state.", "Another structure of this formula, one built by analogy with a form of SrMg₅, in space group P6/mmm, lies 80 meV per atom below the crystal."]}, "run_times": {"this_property": ["r²SCAN single point with independent-particle optics (6 atoms, 7×7×7 k-mesh, 84 bands, k·p interpolation between the k-points): 46 s on 4 vCPUs (Intel Xeon)."]}}